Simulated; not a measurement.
{"formula": "Hf2TiNiPd3As4", "space_group": "Pm", "property": "relaxed structure and formation energy", "method": {"name": "r²SCAN", "program": "dft", "known_error": "On compounds other than oxides and halides in our tests, it missed measured formation enthalpies by 0.06 eV per atom and volumes by 1.6% on average. Its competing phases and elements may have used any of our builds. Put on one zero, their energies agreed within 0.13 meV per atom in nine of ten, but about one magnetic run in fifty ended in another state."}, "notes": ["A learned potential took the relaxation's first steps, and DFT finished it. No distortion of lower symmetry was looked for, except any that an order of spins or orbitals brings, so the crystal may be unstable against one.", "The values with spin–orbit coupling rest on a further run, with no atom moved. All the others leave it out.", "The hull is built from a list of measured and predicted phases of these elements, in the same method. Most of those were relaxed by a learned potential and then loosely by DFT, which in a few left the potential's cell as it was.", "In our tests the cohesive energies of 22 transition metals missed by 0.4 eV per atom on average, and a compound carries its elements' errors in proportion.", "A label such as Hf1 counts that element's sites, in the structure's order.", "The formation energy is relative to hcp Hf, ω-Ti (lower in r²SCAN than its usual form), ferromagnetic fcc Ni, fcc Pd (ferromagnetic in r²SCAN, unlike the real metal; the moments lower that metal by about 10 meV per Pd atom) and black As (not its usual form).", "Our list of phases has no other structure of this formula, so none was compared."], "caution": "Some of these results are doubtful; see the notes after them.", "structure": {"cell": {"a": 6.473, "b": 3.839, "c": 7.487, "beta": 90.03}, "sites": [["Hf", "1a", 0, 0, 0], ["Hf", "1b", 0.0816, 0.5, 0.3819], ["Ti", "1a", 0.5107, 0, 0.8665], ["Ni", "1a", 0.9128, 0, 0.6336], ["Pd", "1a", 0.4056, 0, 0.2554], ["Pd", "1b", 0.1663, 0.5, 0.7492], ["Pd", "1b", 0.7011, 0.5, 0.1199], ["As", "1a", 0.3186, 0, 0.574], ["As", "1a", 0.7966, 0, 0.3321], ["As", "1b", 0.298, 0.5, 0.0591], ["As", "1b", 0.7668, 0.5, 0.78]], "relaxed_in": "r²SCAN", "before_relaxation": {"source": "a calculated one from the Open Quantum Materials Database", "space_group": "Pm", "cell": {"a": 6.484, "b": 3.868, "c": 7.55, "beta": 90.01}, "sites": [["Hf", "1a", 0, 0, 0], ["Hf", "1b", 0.0805, 0.5, 0.3801], ["Ti", "1a", 0.5117, 0, 0.8671], ["Ni", "1a", 0.9134, 0, 0.6321], ["Pd", "1a", 0.4007, 0, 0.2536], ["Pd", "1b", 0.1706, 0.5, 0.7459], ["Pd", "1b", 0.6999, 0.5, 0.1217], ["As", "1a", 0.3246, 0, 0.573], ["As", "1a", 0.7932, 0, 0.3321], ["As", "1b", 0.2984, 0.5, 0.0565], ["As", "1b", 0.7681, 0.5, 0.7808]]}}, "values": {"formation_energy_eV_per_atom": -0.8, "energy_above_hull_meV_per_atom": 19, "cohesive_energy_eV_per_atom": 4.97, "band_gap_eV": 0.0, "states_at_fermi_level_per_eV_per_atom": 0.11, "unenhanced_sommerfeld_coefficient_mJ_per_K2_per_mol_of_atoms": 0.27, "density_g_per_cm3": 9.66, "volume_Å3_per_atom": 16.91, "magnetic_order": "none", "formation_energy_with_spin_orbit_eV_per_atom": -0.798, "band_gap_with_spin_orbit_eV": 0.0, "states_at_fermi_level_with_spin_orbit_per_eV_per_atom": 0.11, "dimensions_of_bonding": 3, "is_polar": true, "nearest_neighbours_Å": {"Ni–As": 2.38, "Pd–As": 2.45, "Ti–As": 2.52, "Hf–As": 2.69}, "neighbours": {"Hf1": "5 As (2 at 2.76, 1 at 2.81 and 2 at 2.95 Å), 1 Ni at 2.80 Å, 5 Pd (2 at 2.87, 2 at 2.89 and 1 at 3.25 Å), 2 Ti at 3.32 and 3.45 Å and 2 Hf at 3.48 Å [1 more As at 3.80 Å]", "Hf2": "5 As (2 at 2.69, 1 at 2.79 and 2 at 2.85 Å), 4 Pd (1 at 2.80, 2 at 3.00 and 1 at 3.15 Å), 2 Ni at 2.90 Å and 2 Hf at 3.48 Å [1 more As at 3.61 Å]", "Ti": "5 As (1 at 2.52, 2 at 2.62 and 2 at 2.77 Å), 5 Pd (2 at 2.97, 1 at 2.99 and 2 at 3.07 Å), 1 Ni at 3.13 Å and 2 Hf at 3.32 and 3.45 Å", "Ni": "4 As (1 at 2.38, 2 at 2.40 and 1 at 2.66 Å), 2 Pd at 2.67 Å, 3 Hf (1 at 2.80 and 2 at 2.90 Å) and 1 Ti at 3.13 Å", "Pd1": "4 As (1 at 2.45, 2 at 2.52 and 1 at 2.59 Å), 2 Pd at 2.89 Å, 1 Ti at 2.99 Å and 3 Hf (2 at 3.00 and 1 at 3.25 Å) [PdAs₄ tetrahedron, angles 91 to 120°]", "Pd2": "4 As (1 at 2.47, 2 at 2.53 and 1 at 2.60 Å), 2 Ni at 2.67 Å, 3 Hf (1 at 2.80 and 2 at 2.89 Å) and 2 Ti at 3.07 Å [PdAs₄ tetrahedron, angles 99 to 116°]", "Pd3": "4 As (2 at 2.57, 1 at 2.58 and 1 at 2.65 Å), 3 Hf (2 at 2.87 and 1 at 3.15 Å), 2 Pd at 2.89 Å and 2 Ti at 2.97 Å", "As1": "3 Pd (1 at 2.45 and 2 at 2.53 Å), 1 Ti at 2.52 Å, 1 Ni at 2.66 Å and 2 Hf at 2.85 Å", "As2": "1 Ni at 2.38 Å, 3 Pd (2 at 2.57 and 1 at 2.59 Å) and 3 Hf (2 at 2.69 and 1 at 2.81 Å)", "As3": "4 Pd (1 at 2.47, 2 at 2.52 and 1 at 2.65 Å), 3 Hf (2 at 2.76 and 1 at 2.79 Å) and 2 Ti at 2.77 Å", "As4": "2 Ni at 2.40 Å, 2 Pd at 2.58 and 2.60 Å, 2 Ti at 2.62 Å and 2 Hf at 2.95 Å"}, "shortest_distances_of_other_pairs_Å": {"Ti–Ti": 3.84, "Ni–Ni": 3.84}, "lowest_mixture_of_other_formulas": [{"formula": "Hf3Pd4As4", "space_group": "Pm", "share_of_atoms": 0.641, "formation_energy_eV_per_atom": -0.847, "structure_is_from": "OQMD"}, {"formula": "Ti3Ni4As4", "space_group": "Pm", "share_of_atoms": 0.25, "formation_energy_eV_per_atom": -0.76, "structure_is_from": "OQMD"}, {"formula": "HfPd5As", "space_group": "P4/mmm", "share_of_atoms": 0.048, "formation_energy_eV_per_atom": -0.684, "structure_is_from": "Alexandria"}, {"formula": "TiAs", "space_group": "P6_3/mmc", "share_of_atoms": 0.045, "formation_energy_eV_per_atom": -1.06, "structure_is_from": "the Materials Project"}, {"formula": "PdAs2", "space_group": "Pa-3", "share_of_atoms": 0.015, "formation_energy_eV_per_atom": -0.345, "structure_is_from": "the Materials Project"}], "energy_above_that_mixture_meV_per_atom": 19}, "notes_on_the_results": {"notes": ["The states at the Fermi level are averaged over about 0.1 eV. Its bands overlap so little that this average may be what gives it most of them, so they and the Sommerfeld coefficient are only rough.", "Through its 5 As, Hf1 shares edges with 4 Hf, 2 Ti, 1 Ni and 5 Pd, and corners with 4 Ti, 3 Ni and 5 Pd. Through its 5 As, Hf2 shares edges with 4 Hf, 2 Ni and 4 Pd, and corners with 4 Ti and 8 Pd. Through its 5 As, Ti shares edges with 2 Hf, 2 Ti, 1 Ni and 5 Pd, and corners with 8 Hf, 3 Ni and 5 Pd. Through its 4 As, Ni shares edges with 3 Hf, 1 Ti and 2 Pd, and corners with 3 Hf, 3 Ti, 2 Ni (Ni–As–Ni 106°) and 6 Pd. Through its 4 As, Pd1 shares edges with 3 Hf, 1 Ti and 2 Pd, and corners with 5 Hf, 3 Ti, 2 Ni and 6 Pd (Pd–As–Pd 99 to 130°). Through its 4 As, Pd2 shares edges with 3 Hf, 2 Ti and 2 Ni, and corners with 3 Hf, 2 Ti and 8 Pd (Pd–As–Pd 99 to 130°). Through its 4 As, Pd3 shares edges with 3 Hf, 2 Ti and 2 Pd, and corners with 5 Hf, 4 Ni and 4 Pd (Pd–As–Pd 97 to 120°).", "No lower state came from starting with parallel or opposed spins.", "It has no gap, as the valence and conduction bands overlap, by at least 0.19 eV.", "With spin–orbit coupling it has no gap, as the valence and conduction bands overlap by at least 0.16 eV. Without it there is none, as they overlap by at least 0.19 eV. The two overlaps come from different k-points, so a change in them needn't all be the coupling's.", "Its bands, in r²SCAN, touch or overlap only slightly, and that functional can close a real gap."]}, "run_times": {"relaxation_and_ground_state": ["The learned potential PET-OMat, first guess at the structure, which DFT may not use (11 atoms): 10 s on 4 vCPUs (AMD EPYC).", "r²SCAN single point, 4 runs (11 atoms): from 32 s (168 k-points, light settings) to 48 s (54 k-points, spin-polarised) on 4 vCPUs (Intel Xeon), summing to 2.4 min.", "r²SCAN single point, 8 runs: from 19 s (11 atoms, 168 k-points, spin-polarised, light settings) to 64 s (22 atoms, 96 k-points, spin-polarised, light settings) on 16 vCPUs (Intel Xeon), summing to 5.6 min.", "r²SCAN relaxation (11 atoms, 210 k-points, 6 steps): 56 s on 16 vCPUs (Intel Xeon).", "r²SCAN single point with band energies, 3 runs (11 atoms, 240 k-points): from 26 s (bands at 54 k-points) to 2.1 min (bands at 1,108 k-points) on 16 vCPUs (Intel Xeon), summing to 3.4 min.", "r²SCAN single point with band energies (11 atoms, 240 k-points, bands at 10 k-points): 50 s on 4 vCPUs (Intel Xeon).", "r²SCAN single point with density of states (11 atoms, 96 k-points, 768-point k-mesh for the density of states): 38 s on 16 vCPUs (Intel Xeon).", "r²SCAN+SOC single point with density of states (11 atoms, 96 k-points, 768-point k-mesh for the density of states): 98 s on 16 vCPUs (Intel Xeon).", "r²SCAN+SOC single point with band energies (11 atoms, 96 k-points, bands at 14 k-points): 52 s on 16 vCPUs (Intel Xeon).", "Together these used 3.7 vCPU-hours."]}}